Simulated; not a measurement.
{"formula": "Ba2MgSi2O7", "space_group": "P-42_1m", "property": "self-trapping of a carrier as a small polaron", "of": {"carrier": "electron"}, "method": {"name": "r²SCAN supercell at one k-point, searched from several distortions in PBEsol, with the carrier's self-interaction avoided by taking its energy from an orbital of the distorted, neutral cell and its forces from a run with a twentieth of it", "program": "VASP 6.6.1, with our DFT code for the permittivities", "known_error": "In 34 cases in oxides and halides, of which only three were free holes, it agreed with measurement on whether a carrier traps itself."}, "notes": ["A starting distortion around a single atom was calculated for Ba, and for no other element.", "Only a few of the crystal's bonds and sites were distorted, so a trap elsewhere isn't ruled out.", "The remaining notes are on the crystal's structure and ground state.", "The gap in r²SCAN is typically 20 to 30% too narrow, by our tests."], "values": {"trapping_energy_eV": 0.0}, "structure": {"cell": {"a": 8.214, "c": 5.424}, "sites": [["Ba", "4e", 0.1648, 0.6648, 0.4899], ["Mg", "2a", 0, 0, 0], ["Si", "4e", 0.3629, 0.8629, 0.0448], ["O", "2c", 0, 0.5, 0.8616], ["O", "4e", 0.3593, 0.8593, 0.7487], ["O", "8f", 0.0778, 0.1944, 0.8226]], "relaxed_in": "r²SCAN", "starting_structure": "a calculated one from the Materials Project"}, "ground_state": {"method": "r²SCAN", "program": "our DFT code", "energy_above_hull_meV_per_atom": 0, "magnetic_order": "none"}, "notes_on_the_results": {"notes": ["The supercell has 48 atoms, and its images lie 9.8 Å apart. In that cell, at one mean-value k-point, away from Γ, VASP relaxed two starting distortions with PBEsol, in which none bound the electron, and then the likeliest of them with r²SCAN. In r²SCAN, at that k-point, the undistorted cell's lowest empty orbital is 45% on Ba, 42% on O and 10% on Si, counting only what lies within spheres about the atoms, which would miss much of it if it is s-like.", "No self-trapped electron was found. From the likeliest starting structure it spread too far to count as localised in both functionals, even when the forces that it exerts on the atoms were artificially increased. So the trapping energy is given as 0. A large polaron, wider than the cell, isn't ruled out."]}, "run_times": {"this_property": ["Our DFT code, r²SCAN single point (24 atoms, 24 k-points): 11 s on 4 vCPUs (AMD EPYC).", "Our DFT code, r²SCAN DFPT Γ-point phonons, permittivity and Born charges with their ground state (24 atoms, 24 k-points, further k-points of its own for the field's response): 50 s on 16 vCPUs (AMD EPYC).", "pydefect, finite-size charge corrections, 2 runs: 2 s each on 4 vCPUs (AMD EPYC)."]}}